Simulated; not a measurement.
{"formula": "CsCu3S2", "space_group": "P-3m1", "property": "spin–orbit splittings at the band edges", "method": {"name": "r²SCAN with spin–orbit coupling", "program": "dft", "known_error": "In our tests on 11 semiconductors with no atom heavier than tellurium, r²SCAN's split-off energies were typically 5% under the measured ones (in Carrier and Wei, arXiv:cond-mat/0403409), while its gaps are usually too narrow, and its spin splittings have had only one test against measurement (Sakano et al., arXiv:1205.3005)."}, "notes": ["The bands, and so the gap, were made self-consistent with spin–orbit coupling, with no atom moved.", "The crystal has an inversion, which with time reversal keeps every level twofold, so no band's spins are split.", "The remaining notes are on the crystal's structure and ground state.", "r²SCAN+rVV10 puts Cu's and Ag's filled d levels too high, so such a compound's gap is typically 0.6 to 1.1 eV too narrow, and can close."], "values": {"r²SCAN_gap_without_the_coupling_eV": 1.7, "r²SCAN_gap_with_the_coupling_eV": 1.69, "valence_top_at": "A", "conduction_bottom_at": "M", "valence_spin_splitting_meV": 0, "valence_spin_splitting_coefficient_α_eV_Å": 0, "conduction_spin_splitting_meV": 0, "conduction_spin_splitting_coefficient_α_eV_Å": 0}, "structure": {"cell": {"a": 5.278, "c": 6.517}, "sites": [["Cs", "1a", 0, 0, 0], ["Cu", "3f", 0.5, 0, 0.5], ["S", "2d", "1/3", "2/3", 0.2657]], "relaxed_in": "r²SCAN+rVV10", "starting_structure": "a calculated one from the Materials Project"}, "ground_state": {"method": "r²SCAN+rVV10", "program": "dft", "energy_above_hull_meV_per_atom": 15, "magnetic_order": "none"}, "notes_on_the_results": {"notes": ["Without the coupling, neither edge is a threefold level that lies clear of the other bands, so no split-off energy is given."]}, "run_times": {"this_property": ["r²SCAN single point, 2 runs (6 atoms): 7 s (72 k-points) and 9 s (288 k-points) on 4 vCPUs (AMD EPYC).", "r²SCAN single point with band energies, 2 runs (6 atoms, 72 k-points): 8 s (bands at 22 k-points) and 12 s (bands at 78 k-points) on 4 vCPUs (AMD EPYC).", "r²SCAN+SOC single point with band energies (6 atoms, 72 k-points, with a search for the band edges over many further k-points): 7 s on 16 vCPUs (AMD EPYC).", "Together these used 4.3 vCPU-minutes."]}}